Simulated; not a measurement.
{"formula": "Cs3NaPt2(CN)8·3H2O", "space_group": "C2/c", "property": "band gap under pressure", "method": {"name": "r²SCAN+rVV10, from cells of slightly less and more volume with the shape and atoms relaxed, at 0 K", "program": "dft", "known_error": "In our tests of r²SCAN on nine mostly stiff crystals without moments, the gap's dE/d ln V was on average 1.0 eV from the measured one and its dE/dP 7 meV per GPa, though a soft crystal's error per GPa can be many times that."}, "notes": ["The slopes leave out spin–orbit coupling, which can change them.", "The remaining notes are on the crystal's structure and ground state.", "In our tests on compounds of Rh, Ir, Pd, Pt or Au with oxygen or a halogen, the gap in r²SCAN+rVV10 was typically 30 to 50% narrower than HSE06's, which may itself be too wide.", "With spin–orbit coupling a gap in r²SCAN+rVV10 is usually too narrow, so it needn't be nearer the real one than the gap without."], "caution": "Some of these results are doubtful; see the notes after them.", "values": {"gap_slope_with_pressure_meV_per_GPa": -327, "gap_slope_with_log_volume_eV": 6.2, "least_direct_gap_slope_with_log_volume_eV": 6.2, "hydrostatic_bulk_modulus_GPa": 18.9}, "structure": {"cell": {"a": 17.391, "b": 6.99, "c": 18.188, "beta": 118.66}, "sites": [["Cs", "4e", 0, 0.6728, 0.25], ["Cs", "8f", 0.1118, 0.2657, 0.4826], ["Na", "4c", 0.25, 0.25, 0], ["Pt", "8f", 0.2348, 0.0181, 0.7427], ["C", "8f", 0.1096, 0.0297, 0.6574], ["C", "8f", 0.1414, 0.4786, 0.1696], ["C", "8f", 0.1973, 0.0171, 0.8295], ["C", "8f", 0.2264, 0.4858, 0.3431], ["O", "4e", 0, 0.2459, 0.25], ["O", "8f", 0.1157, 0.261, 0.9983], ["N", "8f", 0.0354, 0.0484, 0.6107], ["N", "8f", 0.069, 0.4729, 0.1164], ["N", "8f", 0.1734, 0.017, 0.8794], ["N", "8f", 0.2019, 0.4913, 0.3924], ["H", "8f", 0.0504, 0.1628, 0.2697], ["H", "8f", 0.0634, 0.191, 0.959], ["H", "8f", 0.103, 0.3016, 0.0423]], "relaxed_in": "r²SCAN+rVV10", "starting_structure": "a measured one from the Crystallography Open Database"}, "ground_state": {"method": "r²SCAN+rVV10", "program": "dft", "energy_above_hull_meV_per_atom": 98, "band_gap_eV": 2.33, "band_gap_with_spin_orbit_eV": 2.17, "magnetic_order": "none"}, "notes_on_the_results": {"notes": ["With 2% less and more volume (steps of 0.02 in ln V), and the shape and atoms relaxed, the pressure changes by +0.40 and −0.36 GPa, which is a bulk modulus of 18.9 GPa. Each 1% of volume changes a by 0.22%, b by 0.64% and c by 0.13%, and the angles too.", "The r²SCAN+rVV10 gap changes by −126 meV when squeezed and by +122 meV when stretched, so dE/d ln V is 6.20 eV and dE/dP is −327.3 meV per GPa.", "The gap stays direct, so the least direct gap has nearly the same slope.", "Its elastic constants didn't settle whether the structure is mechanically stable, and these results are for it with its symmetry kept.", "The remaining notes are on the crystal's structure and ground state.", "Its volume ends 5% smaller than in the measured structure from which it began.", "The ground state's band edges weren't searched for again with spin–orbit coupling, so its gap with that may be too wide."]}, "run_times": {"this_property": ["r²SCAN+rVV10 relaxation in a fixed cell, 7 runs (62 atoms, 48 k-points): from 47 s (4 steps) to 1.9 min (6 steps) on 16 vCPUs, summing to 8.2 min.", "r²SCAN+rVV10 single point with band energies, 3 runs (62 atoms, 15 k-points, bands at 38 k-points): 23 to 32 s each on 16 vCPUs, summing to 81 s.", "Together these used 2.5 vCPU-hours."]}}